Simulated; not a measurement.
{"formula": "Zr4NiPd", "space_group": "Cmmm", "property": "optical response and colour of a metal", "method": {"name": "r²SCAN", "program": "dft", "known_error": "In our tests on 21 metals, its reflectance near 633 nm missed the measured one by 4 percentage points in the median, but by 19 to 28 in copper, TiN and AuAl₂, and in an earlier test by 38 in VN."}, "notes": ["The spectrum is that of independent particles, without local fields or spin–orbit coupling. The free electrons' damping isn't calculated, but taken as 0.1 eV. The transitions between bands are smeared by 0.1 eV, and their lifetimes, which would smooth peaks and dips, are left out.", "A reflectance is a flat surface's at normal incidence, and the colour is that of its mirror reflection in daylight. They and ε are means over polarisations. The film is free-standing and has that mean ε, and the sunlight is AM1.5G. The sphere is far smaller than the wavelength, and a value for a range is a mean over photon energy.", "The lowest plasmon is taken as the first energy at which ε₁ rises through zero with an ε₂ under 2, or under 5 if that zero is sharp. The strongest peak of energy loss can lie far higher. Over 8 eV ε₁ often grazes zero, so the plasmon can be many eV wide, and another zero could have counted. Its energy hasn't been tested against measurement."], "caution": "The crystal's structure or ground state is in some doubt; see the notes after the results.", "values": {"unscreened_plasma_energy_of_free_electrons_eV": 4.44, "least_unscreened_plasma_energy_over_polarisations_eV": 4.28, "polarisation_of_plasmon_and_onset": "none, as they are those of the mean ε", "lowest_plasmon_eV": 13.41, "interband_onset_eV": null, "reflectance_percent": {"450 nm": 56, "550 nm": 59, "633 nm": 63, "650 nm": 64}, "permittivity_at_633_nm": {"ε1": -6.9, "ε2": 24}, "interband_ε2": {"0.5 eV": 34, "0.75 eV": 49, "1 eV": 43, "1.25 eV": 34, "1.5 eV": 39, "2 eV": 23, "3 eV": 15, "5 eV": 9.4}, "plasmonic_quality_−ε1/ε2_at_633_nm": 0.28, "colour_CIELAB": {"L*": 81, "a*": 2, "b*": 3, "C*": 4}, "sunlight_absorbed_by_an_opaque_piece_percent": 38, "daylight_through_a_10_nm_film_percent": 21, "width_of_hyperbolic_range_eV": 0.0, "absorption_of_a_small_sphere_in_water_um2_per_um3": {"400 to 700 nm": 14, "700 to 1350 nm": 3.7}, "mean_interband_ε2_from_800_to_2500_nm": 41}, "structure": {"cell": {"a": 4.649, "b": 10.728, "c": 4.648}, "sites": [["Zr", "4i", 0, 0.3457, 0], ["Zr", "4j", 0, 0.1535, 0.5], ["Ni", "2a", 0, 0, 0], ["Pd", "2c", 0.5, 0, 0.5]], "relaxed_in": "r²SCAN", "starting_structure": "a calculated one from the Open Quantum Materials Database"}, "ground_state": {"method": "r²SCAN", "program": "dft", "energy_above_hull_meV_per_atom": 52, "magnetic_order": "none"}, "notes_on_the_results": {"notes": ["The free electrons' plasma energy is 4.44 eV (4.5 along a, 4.3 along b and 4.5 along c). The mean ε₁ first rises through zero at 0.64 eV, but with an ε₂ of 51 that is too damped to count as a plasmon. The lowest zero that is sharp, or has little loss, is the plasmon at 13.41 eV.", "Up to 8 eV, the mean ε₂ of the transitions between bands has a local peak of 51 at 0.8 eV. It is already over 1 at 0.3 eV, the lowest energy that is looked at, so no onset is given. A clear window, in which it stays under 1 just above the plasmon, is looked for only where the plasmon lies under 5 eV.", "The absorption of a small sphere of it in water has no strong, clear peak between 0.5 and 5 eV, but rises to 57 μm² per μm³ by 5 eV. The sphere's plasmon needs ε₁ near −3.5 and a small ε₂.", "From 0.62 eV to 1.39 eV, ε₁ is negative for one polarisation and positive for another, and that is the widest of several such stretches. But to count as hyperbolic it has to be larger in size than ε₂ in both, and no such range is 0.05 eV wide. Within that stretch it comes nearest at 0.83 eV, where ε is 9.6 + 49i along a, −13 + 65i along b and 8.8 + 48i along c.", "The remaining notes are on the crystal's structure and ground state.", "Another structure of this formula, one from Alexandria in space group P4/mcc, lies 47 meV per atom below the crystal."]}, "run_times": {"this_property": ["r²SCAN single point with independent-particle optics (6 atoms, 504 k-points, 252-point k-mesh for the optics, 108 bands, k·p interpolation between the k-points): 1.8 min on 4 vCPUs (Intel Xeon)."]}}